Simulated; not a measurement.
{"formula": "KZr(HPO4)(PO4)", "space_group": "P2/c", "property": "electric field gradients and quadrupole couplings", "method": {"name": "r²SCAN", "program": "dft", "known_error": "In our tests on 74 crystals, 83 quadrupole couplings of various elements lay typically 10% from the measured ones, and within 25% four times in five, though small ones can be far off."}, "notes": ["The gradients are for atoms at rest. Vzz is the tensor's principal value of largest size. A coupling is the size of eQVzz/h, for the isotope's tabulated quadrupole moment Q (Stone, IAEA, INDC(NDS)-0833, 2021). A site's number counts its element's sites in the structure's order.", "Our tests had no ²H. Where water or a CH₃, NH₃ or NH₄ group turns, a measured coupling is an average, and can be far smaller.", "The remaining notes are on the crystal's structure and ground state.", "The gap in r²SCAN is typically 20 to 30% too narrow, by our tests."], "caution": "Some of these results are doubtful; see the notes after them.", "values": {"sites": {"K1": {"Vzz_1e21_V_per_m2": 1.49, "asymmetry": 0.89, "Vzz_axis": "along b", "isotope": "39K", "quadrupole_coupling_size_MHz": 2.17, "highest_NQR_line_MHz": 1.22}, "K2": {"Vzz_1e21_V_per_m2": 1.85, "asymmetry": 0.66, "Vzz_axis": "along b", "isotope": "39K", "quadrupole_coupling_size_MHz": 2.7, "highest_NQR_line_MHz": 1.44}, "Zr": {"Vzz_1e21_V_per_m2": -1.15, "asymmetry": 0.34, "isotope": "91Zr", "quadrupole_coupling_size_MHz": 4.9, "highest_NQR_line_MHz": 1.44}, "H": {"Vzz_1e21_V_per_m2": 1.66, "asymmetry": 0.16, "isotope": "2H", "quadrupole_coupling_size_MHz": 0.115, "highest_NQR_line_MHz": 0.09}, "P1": {"Vzz_1e21_V_per_m2": 1.49, "asymmetry": 0.3}, "P2": {"Vzz_1e21_V_per_m2": -2.32, "asymmetry": 0.23}, "O1": {"Vzz_1e21_V_per_m2": 9.14, "asymmetry": 0.14, "isotope": "17O", "quadrupole_coupling_size_MHz": 5.66, "highest_NQR_line_MHz": 1.69}, "O2": {"Vzz_1e21_V_per_m2": 9.33, "asymmetry": 0.05, "isotope": "17O", "quadrupole_coupling_size_MHz": 5.77, "highest_NQR_line_MHz": 1.73}, "O3": {"Vzz_1e21_V_per_m2": 9.29, "asymmetry": 0.14, "isotope": "17O", "quadrupole_coupling_size_MHz": 5.75, "highest_NQR_line_MHz": 1.72}, "O4": {"Vzz_1e21_V_per_m2": 8.36, "asymmetry": 0.26, "isotope": "17O", "quadrupole_coupling_size_MHz": 5.18, "highest_NQR_line_MHz": 1.53}, "O5": {"Vzz_1e21_V_per_m2": 10.9, "asymmetry": 0.72, "isotope": "17O", "quadrupole_coupling_size_MHz": 6.75, "highest_NQR_line_MHz": 1.87}, "O6": {"Vzz_1e21_V_per_m2": 9.22, "asymmetry": 0.07, "isotope": "17O", "quadrupole_coupling_size_MHz": 5.71, "highest_NQR_line_MHz": 1.71}, "O7": {"Vzz_1e21_V_per_m2": 9.17, "asymmetry": 0.03, "isotope": "17O", "quadrupole_coupling_size_MHz": 5.67, "highest_NQR_line_MHz": 1.7}, "O8": {"Vzz_1e21_V_per_m2": 9.09, "asymmetry": 0.09, "isotope": "17O", "quadrupole_coupling_size_MHz": 5.63, "highest_NQR_line_MHz": 1.69}}}, "structure": {"cell": {"a": 9.278, "b": 5.382, "c": 16.589, "beta": 114.28}, "sites": [["K", "2e", 0, 0.0244, 0.25], ["K", "2f", 0.5, 0.9381, 0.25], ["Zr", "4g", 0.2527, 0.2256, 0.4982], ["H", "4g", 0.2528, 0.4634, 0.2425], ["P", "4g", 0.1627, 0.2733, 0.111], ["P", "4g", 0.3347, 0.2747, 0.8847], ["O", "4g", 0.0126, 0.2408, 0.4098], ["O", "4g", 0.1942, 0.4925, 0.5698], ["O", "4g", 0.2263, 0.0418, 0.0839], ["O", "4g", 0.254, 0.296, 0.7846], ["O", "4g", 0.2548, 0.2913, 0.2142], ["O", "4g", 0.2639, 0.0554, 0.9161], ["O", "4g", 0.3126, 0.4857, 0.4285], ["O", "4g", 0.4874, 0.2223, 0.5865]], "relaxed_in": "r²SCAN", "starting_structure": "a calculated one from the Materials Project"}, "ground_state": {"method": "r²SCAN", "program": "dft", "energy_above_hull_meV_per_atom": 5, "magnetic_order": "none"}, "notes_on_the_results": {"notes": ["Where the asymmetry is near 1, Vzz's sign and axis say little."]}, "run_times": {"this_property": ["r²SCAN single point with electric field gradients (52 atoms, 60 k-points): 20 s on 16 vCPUs (AMD EPYC)."]}}